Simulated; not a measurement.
{"formula": "YPd2Sn", "space_group": "Fm-3m", "property": "phonon-limited electrical resistivity", "method": {"name": "Harmonic phonons and their coupling to the electrons by linear response in r²SCAN, without spin–orbit coupling, and then the Boltzmann equation, whose result our own script scales to the converged plasma energy", "program": "dft", "known_error": "In our tests it gave 0.35 to 1.6 times the measured resistivities of 37 compounds, and typically 0.85 times."}, "notes": ["The mesh of phonons stands for a supercell 14 Å wide. The electrons' smearing of 0.4 eV, with which the phonons were calculated, can hide a weak charge-density wave. For the sums over the Fermi surface, the phonons and their coupling were interpolated onto a much denser mesh.", "In our tests on 20 superconductors, λ in r²SCAN was typically 1.5 times the value inferred from experiment.", "The remaining notes are on the crystal's structure and ground state.", "A real form can lie above another if it is made at high pressure or temperature. DFT can also misrank two forms, as r²SCAN puts rutile above anatase, and hcp Co above bcc."], "caution": "Some of these results are doubtful; see the notes after them.", "values": {"resistivity_300K_microohm_cm": 100, "resistivity_rise_300K_percent_per_K": 0.34, "resistivity_77K_microohm_cm": 25, "resistivity_of_8nm_wire_along_best_of_three_axes_300K_microohm_cm": 130, "current_weighted_mean_free_path_300K_nm": 2.3, "drude_lifetime_300K_fs": 2.3, "electronic_thermal_conductivity_by_wiedemann_franz_300K_W_per_m_K": 7.3, "plasma_energy_eV": 4.6, "root_mean_square_fermi_speed_1e6_m_per_s": 0.58, "states_of_both_spins_at_fermi_level_per_eV_per_atom": 0.45, "electron_phonon_coupling_lambda": 1.91, "transport_electron_phonon_coupling": 2.13, "phonon_energy_below_which_half_of_the_transport_coupling_lies_meV": 3.2, "phonon_energy_below_which_half_of_the_resistivity_at_77K_lies_meV": 3.1}, "measured": ["Measured: electron–phonon coupling constant 0.7 (polycrystal, by McMillan's formula, inverted McMillan formula from Tc and the Debye temperature).", "Measured: resistivity 70.45 μΩ cm (polycrystal, 300 K, ac van der Pauw four-probe)."], "structure": {"cell": {"a": 6.752}, "sites": [["Y", "4a", 0, 0, 0], ["Pd", "8c", 0.25, 0.25, 0.25], ["Sn", "4b", 0.5, 0.5, 0.5]], "relaxed_in": "r²SCAN", "starting_structure": "a measured one from the Crystallography Open Database"}, "ground_state": {"method": "r²SCAN", "program": "dft", "energy_above_hull_meV_per_atom": 27, "magnetic_order": "none"}, "notes_on_the_results": {"notes": ["Half of λ_tr comes from phonons under 3.2 meV. Phonons this soft may be real, or too soft. In our test, r²SCAN gave Cd such phonons, and two to three times its measured resistivity.", "In μΩ cm, the resistivity is 1207 times the transport coupling, λ_tr, over the square of the plasma energy in eV, times 1.00 for how fully 300 K excites the phonons, and times 0.82 for the rest: the current favours the states that scatter least, and the bands change within kT of the Fermi level. The rise with temperature and the value at 77 K are by Ziman's formula, which at 77 K lay 10 to 80% above the full Boltzmann equation in our tests.", "The mean free path is so short that a real crystal's resistivity would begin to saturate, below the value given. The wire is a square one along an edge of the cubic cell, whose walls scatter every electron diffusely. Wires in other directions may differ: in our two tests on cubic metals, they gave up to 7% more in NiAl, and about twice as much in ReO₃.", "The mean free path isn't scaled to the converged plasma energy, and its convergence with the mesh for the Fermi surface wasn't checked. With an eighth of the points on the mesh for the Fermi surface, the resistivity comes out 4% higher, and the wire's differs by 9%. The full mesh's density of states is within 3% of the converged one. There were 2 runs, in which the phonons' mesh, the k-points and the Fermi surface's mesh stood for supercells of the following widths. At 12, 35 and 117 Å, the softest phonons depended much on their interpolation, and λ was 1.84. The run at 14, 43 and 115 Å gave this result. Since another run had very soft or imaginary phonons, the crystal may be nearly unstable, and the result is rougher than usual. At q = (0.5, 0.5, 0.5) in the reciprocal axes of the cell that is given, where a distortion would double the primitive cell, the phonons are merely interpolated, so an instability there could be missed.", "Its λ is over 1.3, and one so large is often overstated. In our test, three compounds with one got about two to four times the λ that measurements give. The resistivity rises with λ.", "The remaining notes are on the crystal's structure and ground state.", "The crystal lies 27 meV per atom above another structure of this formula, one built by analogy with a form of YPt₂Sn, in space group P6_3/mmc."]}, "run_times": {"this_property": ["r²SCAN single point (4 atoms, 5×5×5 k-mesh): 4 s on 4 vCPUs (Intel Xeon).", "r²SCAN relaxation, 2 runs (4 atoms, 2 steps): 9 s (8×8×8 k-mesh) and 13 s (14×14×14 k-mesh) on 4 vCPUs (Intel Xeon).", "r²SCAN DFPT electron–phonon coupling with its ground state, Boltzmann resistivity and Eliashberg equations, 2 runs (4 atoms): 6.0 min (432 k-points, 16-point q-mesh, 16,000-point fine k- and q-mesh) and 9.8 min (9×9×9 k-mesh, 3×3×3 q-mesh, 24×24×24 fine k- and q-mesh) on 16 vCPUs (AMD EPYC).", "Together these used 4.2 vCPU-hours."]}}